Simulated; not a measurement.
{"formula": "CaMg2ZnF8", "space_group": "Cmmm", "property": "refractive index and optical absorption", "method": {"name": "r²SCAN by independent particles, moved to HSE06's gap, without excitons, local fields, phonons or spin–orbit coupling", "program": "dft", "known_error": "In our tests on 54 crystals with direct gaps over 1.2 eV, it missed the refractive index measured below the gap by 3% on average, while Abbe numbers were about a quarter too high, and absorption near the edge was often only half the measured."}, "notes": ["The onsets rest on HSE06's gap, which is too narrow in such halides, and leave out excitons, which lower a real edge and so take back part of that error. In our tests on five, that gap lay from 1.5 eV under the measured edge of absorption to 0.3 above it.", "The remaining notes are on the crystal's structure and ground state.", "The gap of a halide in r²SCAN is typically 25 to 35% too narrow, by our tests."], "values": {"refractive_index_at_long_wavelengths": 1.41, "electronic_permittivity": 1.99, "refractive_index_at_589_nm": 1.42, "refractive_index_at_589_nm_by_polarisation": {"along a": 1.41, "along b": 1.41, "along c": 1.43}, "birefringence_at_long_wavelengths": 0.017, "birefringence_at_589_nm": 0.018, "abbe_number": 110, "onset_of_direct_absorption_at_1_per_μm_eV": 8.93, "onset_above_band_gap_eV": 0.76, "onset_of_direct_absorption_at_10_per_μm_eV": 9.6, "direct_absorption_at_589_nm_per_μm": 0, "efficiency_of_an_ideal_solar_cell_0.5_μm_thick_by_direct_absorption_percent": 0.0}, "structure": {"cell": {"a": 6.734, "b": 6.839, "c": 6.356}, "sites": [["Ca", "2a", 0, 0, 0], ["Mg", "4l", 0, 0.5, 0.2587], ["Zn", "2d", 0, 0, 0.5], ["F", "4i", 0, 0.3228, 0], ["F", "4j", 0, 0.3052, 0.5], ["F", "8o", 0.2081, 0, 0.2709]], "relaxed_in": "r²SCAN", "starting_structure": "a calculated one from the Alexandria database"}, "ground_state": {"method": "r²SCAN", "program": "dft", "energy_above_hull_meV_per_atom": 46, "magnetic_order": "none"}, "notes_on_the_results": {"notes": ["Every transition is moved up by 1.80 eV, which makes the least direct gap 8.41 eV, as in HSE06. The band gap in HSE06 is 8.17 eV, and without phonons nothing is absorbed between the two.", "The transition across r²SCAN's least direct gap, at Γ, is forbidden or nearly so: its Kane energy 2|p|²/m is under 0.01 eV. The first transition at that point whose mean Kane energy is 1 eV or more lies 0.66 eV higher.", "Direct absorption that is under 1 per μm, but can still matter in a thick piece, begins at the least direct gap of 8.41 eV.", "Some polarisation reaches 1 per μm at 8.83 eV, and at 9.26 eV all of them do, a spread of 0.43 eV. By axis, it is first reached at 9.03 eV along a, 8.83 eV along b and 9.26 eV along c.", "Up to 15 eV, the mean ε₂, smoothed, has a peak of 1.5 at 12.8 eV."]}, "run_times": {"this_property": ["HSE06 single point with band energies (12 atoms, 32 k-points, bands at 1 k-point): 12 s on 16 vCPUs (AMD EPYC).", "r²SCAN single point with independent-particle optics, 2 runs (12 atoms, 108 k-points): 12 s (1 k-point for the optics, 31 empty bands) and 2.1 min (43 empty bands) on 4 vCPUs (AMD EPYC).", "Together these used 12 vCPU-minutes."]}}